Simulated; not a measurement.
{"formula": "Ag2MoI4O14", "space_group": "C2/c", "property": "the gap in a hybrid whose exact exchange follows the crystal's screening at every distance", "method": {"name": "a range-separated dielectric-dependent hybrid, starting from the crystal as relaxed in r²SCAN", "program": "dft", "run_in": "DD-RSH-CAM with spin–orbit coupling", "in_general": "DD-RSH-CAM (Chen et al., 2018, Phys. Rev. Materials 2, 073803) has full exact exchange at short range, and at long range a share 1/ε∞, by r²SCAN. Elements beyond Ni bring spin–orbit coupling, except beside some lanthanides. Zero-point motion is omitted. On 37 semiconductors without O or Cu, at measured cells, its mean error was 0.16 eV, and plain HSE06's 0.22. Many oxides' gaps are 0.5 to 1 eV too wide. The DFT code gives the permittivity, the screening and the levels. Our own scripts fit the range, and find the band edges, taking levels between the k-mesh's points from a like hybrid of shorter range.", "caveats": ["Where a band edge is made of d levels whose shell isn't full, DD-RSH-CAM's gap can be far too wide: by 1 to 3 eV in the monoxides from MnO to NiO (Liu et al., 2020, J. Phys.: Condens. Matter 32, 015502). In our tests it is 0.7 eV too wide in TiO₂, whose shell is empty, and in LiCoO₂, whose cobalt has no moment, it is 6.5 eV where HSE06 gives 4.2."]}, "notes": ["The DFT code calculated the crystal as relaxed in r²SCAN, with no atom moved, and made its orbitals self-consistent in the dielectric-dependent hybrid DD-RSH-CAM. Here its share of exact exchange falls from 100% at short range to 21.2% at long range, and the rest is PBE's. The share is half way down when two electrons are 0.36 Å apart.", "Where a band edge is made of d levels whose shell isn't full, DD-RSH-CAM's gap can be far too wide: by 1 to 3 eV in the monoxides from MnO to NiO (Liu et al., 2020, J. Phys.: Condens. Matter 32, 015502). In our tests it is 0.7 eV too wide in TiO₂, whose shell is empty, and in LiCoO₂, whose cobalt has no moment, it is 6.5 eV where HSE06 gives 4.2."], "structure": {"cell": {"a": 12.571, "b": 5.702, "c": 17.516, "beta": 99.07}, "sites": [["Ag", "8f", 0.1747, -0.0014, 0.4615], ["Mo", "4e", 0, 0.9264, 0.25], ["I", "8f", 0.0435, 0.4134, 0.5886], ["I", "8f", 0.2125, 0.5048, 0.8265], ["O", "8f", 0.0128, 0.151, 0.8592], ["O", "8f", 0.0493, 0.3062, 0.9976], ["O", "8f", 0.1093, 0.1107, 0.2552], ["O", "8f", 0.1146, 0.3707, 0.7491], ["O", "8f", 0.1224, 0.3899, 0.3907], ["O", "8f", 0.1619, 0.2553, 0.5681], ["O", "8f", 0.2362, 0.2547, 0.1213]], "relaxed_in": "r²SCAN", "starting_structure": "a measured one from the Crystallography Open Database"}, "values": {"band_gap_by_DD-RSH-CAM_in_eV": 4.38, "excess_of_the_least_direct_gap_over_the_band_gap_by_DD-RSH-CAM_in_eV": 0.13, "electronic_permittivity_by_r²SCAN": 4.72, "inverse_range_of_the_screening_in_Å⁻¹": 1.33}, "notes_on_the_results": {"notes": ["The share at long range is the inverse of the electronic permittivity, which by perturbation theory in r²SCAN is 4.72, the mean of the principal values 4.29, 4.78 and 5.09.", "The inverse range, μ = 1.33 Å⁻¹, is fitted to the screening, as calculated at 1434 wavevectors in the random-phase approximation on r²SCAN's bands.", "Band gap in DD-RSH-CAM, with spin–orbit coupling: 4.38 eV, indirect, from the zone-boundary point k = (1, 0, 0) to a point near k = (0, 0.44, 0). The least direct gap is 4.51 eV, at the zone-boundary point k = (1, 0, 0). Without the coupling the band gap is 4.42 eV. The change that the coupling makes was found on a coarser k-mesh. Here k is in the reciprocal axes of the conventional cell."]}, "run_times": {"this_calculation": ["r²SCAN DFPT permittivity and Born charges with their ground state (42 atoms, 30 k-points, further k-points of its own for the field's response): 77 s on 16 vCPUs (AMD EPYC).", "RPA@r²SCAN dielectric matrix at one q-point with its ground state (42 atoms, 3 k-points, 2,586 empty bands, 100 eV screening cutoff): 2.2 min on 16 vCPUs (AMD EPYC).", "DD-RSH-CAM single point, 2 runs (42 atoms): 1.9 min (9 k-points) and 4.5 min (15 k-points) on 16 vCPUs (AMD EPYC).", "DD-RSH-CAM's screened stand-in single point with band energies (42 atoms, 15 k-points, bands at 8 k-points): 5.0 min on 32 vCPUs (AMD EPYC).", "DD-RSH-CAM's screened stand-in single point with band energies (42 atoms, 9 k-points, bands at 8 k-points): 6.7 min on 16 vCPUs (AMD EPYC).", "r²SCAN+SOC single point with band energies (42 atoms, 12 k-points, with a search for the band edges over many further k-points): 40 s on 16 vCPUs (AMD EPYC).", "DD-RSH-CAM+SOC single point (42 atoms, 9 k-points): 24 min on 32 vCPUs (AMD EPYC).", "DD-RSH-CAM's screened stand-in+SOC single point with band energies (42 atoms, 9 k-points, bands at 3 k-points): 48 min on 8 vCPUs (AMD EPYC).", "Together these used 26 vCPU-hours."]}}